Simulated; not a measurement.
{"formula": "AgIn2SbTe2", "space_group": "Cmc2_1", "property": "doping limits", "method": {"name": "r²SCAN+rVV10 supercells of the charged native defects, at one k-point, corrected for their size, and set against HSE06's band edges", "program": "VASP 6.6.1, with our DFT code for the band edges and the permittivity, and pydefect 0.10.1 for the correction", "known_error": "Where two crystals' limits differed by 0.75 eV or more, the one with the lower value had reached the higher measured carrier density in 26 of 26 p-type pairs, mostly against three oxides, and 36 of 47 n-type ones, and in wide gaps the limits can be too hopeful by 0.7 eV or more."}, "notes": ["The limits are from vacancies of Ag, In, Sb and Te; interstitial Ag, In, Sb and Te; the antisites Te on Sb, Te on Ag, Te on In, Sb on Ag, Sb on In, Ag on Te, Ag on Sb, In on Te, In on Ag, Sb on Te, Ag on In and In on Sb. Net charges are in brackets, with any spin. With its electrons paired, each is taken at its usual charges, or, if it has none, at growing charges of both signs, up to one that is too great for it, and beyond 4 only as far as its ions' full charges lead. Unpaired electrons are tried where one of those states has a level for them. A listed state needn't be the defect's stable one anywhere in the gap, and at a high charge may include carriers that the host traps beside it. The supercell has 48 atoms, and its images lie 10.9 Å apart. There, at one mean-value k-point, away from Γ, VASP relaxed 103 defect structures with PBEsol, and then, with r²SCAN+rVV10, each defect's best at each charge that it held. A relaxation stops, often at its first step in the second functional, once it is predicted to gain under 4 meV more in the first or 8 meV in the second, and that gain is counted. One that runs out of steps may have up to 50 meV left. The size correction (after Kumagai and Oba) uses a static permittivity of 13.1 to 16.0 by axis, from our DFT code's perturbation theory with r²SCAN. That functional gives this crystal a direct gap of only 0.37 eV, so the permittivity is a rough one, from a coarse k-mesh that avoids the points of high symmetry.", "A limit is the Fermi level at which the first of these native defects costs nothing, and says nothing of whether a dopant dissolves or is shallow.", "The remaining notes are on the crystal's structure and ground state.", "r²SCAN+rVV10 puts Cu's and Ag's filled d levels too high, so such a compound's gap is typically 0.6 to 1.1 eV too narrow, and can close."], "caution": "Some of these results are doubtful; see the notes after them.", "values": {"host_band_gap_eV": 0.47, "p_type_limit_above_valence_band_eV": 0.24, "n_type_limit_below_conduction_band_eV": 0.06, "growth_for_these_limits": "the best for each doping"}, "structure": {"cell": {"a": 13.727, "b": 7.895, "c": 7.571}, "sites": [["Ag", "4a", 0, 0.1789, 0], ["In", "8b", 0.154, 0.3202, 0.4859], ["Sb", "4a", 0, 0.1376, 0.3532], ["Te", "8b", 0.168, 0.3369, 0.8666]], "relaxed_in": "r²SCAN+rVV10", "starting_structure": "a calculated one from the Alexandria database"}, "ground_state": {"method": "r²SCAN+rVV10", "program": "our DFT code", "energy_above_hull_meV_per_atom": 85, "magnetic_order": "none"}, "notes_on_the_results": {"notes": ["Aligned by the mean electrostatic potential, HSE06's valence-band top lies 0.17 eV below r²SCAN+rVV10's, and its conduction-band bottom 0.07 eV above r²SCAN+rVV10's, whose gap is 0.23 eV with the supercell's settings. These values leave out spin–orbit coupling, which narrows the ground state's gap by 0.08 eV. The chemical potentials are bounded by the crystal's competing phases, calculated in our DFT code with r²SCAN+rVV10 at 0 K. Any lower form of its own formula is ignored. These energies put the crystal 85 meV per atom above its competing phases of other formulas, so it is taken as level with them, which narrows the chemical potentials' range or fixes them. No growth is in equilibrium with so unstable a crystal. Its own atoms' chemical potentials are on average 0.09 eV higher than those that are used, and one element's may be many times that, which could shift a limit either way.", "p-type limit: 0.24 eV, counted from the valence-band top into the gap. With the Fermi level there, Te on Sb (+) costs nothing. This gap is too narrow, beside the method's error, to tell whether p-type doping is hindered. This is with chemical potentials, counted from the elements at 0 K, of 0.00 eV for Ag, −0.40 eV for In, 0.00 eV for Sb and −0.48 eV for Te, in equilibrium with elemental Ag, elemental Sb, solid InTe (structure by analogy) and solid InSb from the Materials Project. The limit depends on how stable solid InTe really is, for which only a predicted structure was used.", "In that growth, with the Fermi level at the valence-band top, the formation energies, in the order in which the donors would pin it, are −0.24 eV for Te on Sb (+), −0.12 eV for In on Ag (2+), 0.45 eV for interstitial Ag (+), 0.92 eV for Sb on Ag (2+), 0.49 eV for In on Ag (+, spin 1/2), 1.56 eV for interstitial Sb (3+), 1.75 eV for interstitial In (3+), 1.63 eV for interstitial Sb (2+, spin 1/2), 1.66 eV for interstitial In (2+, spin 1/2), 0.84 eV for interstitial In (+), 0.91 eV for Te on Ag (+), 1.04 eV for Sb on Ag (+, spin 1/2), 2.31 eV for the Te vacancy (2+), 1.24 eV for interstitial Sb (+), 1.80 eV for In on Te (+), 1.91 eV for Ag on Te (+), 2.32 eV for Te on In (+) and 2.65 eV for the Te vacancy (+, spin 1/2). Where a defect costs more at a greater charge, by these energies it never takes that charge with the Fermi level in the gap. Te on Sb (+) has 2 Ag at 2.76 to 2.84 Å and 2 In at 2.81 Å, where Sb had 2 Ag at 2.69 to 2.73 Å and 2 In at 2.75 Å.", "n-type limit: 0.06 eV, counted from the conduction-band bottom into the gap. With the Fermi level there, Sb on Te (−) costs nothing. By HSE06's edges that is too near the edge to tell whether n-type doping is hindered. This is with chemical potentials, counted from the elements at 0 K, of 0.00 eV for Ag, −0.45 eV for In, 0.00 eV for Sb and −0.42 eV for Te, in equilibrium with elemental Ag, elemental Sb, solid InTe (structure by analogy) and solid AgInTe₂ from the Materials Project. The limit depends on how stable solid InTe really is, for which only a predicted structure was used.", "In that growth, with the Fermi level at the conduction-band bottom, the formation energies, in the order in which the acceptors would pin it, are −0.06 eV for Sb on Te (−), 0.07 eV for the Ag vacancy (−), 0.27 eV for Ag on In (2−), 0.41 eV for the In vacancy (2−, spin 1/2), 0.70 eV for the In vacancy (3−), 0.67 eV for the Ag vacancy (2−, spin 1/2), 0.44 eV for Ag on In (−, spin 1/2), 0.53 eV for the Sb vacancy (−), 1.14 eV for the Te vacancy (2−), 1.78 eV for Ag on Te (3−), 1.87 eV for the Te vacancy (3−, spin 1/2), 2.08 eV for In on Te (3−), 1.56 eV for Ag on Sb (2−), 1.62 eV for In on Te (2−, spin 1/2), 1.77 eV for Ag on Te (2−, spin 1/2), 1.81 eV for In on Sb (2−), 1.17 eV for Ag on Sb (−, spin 1/2), 1.23 eV for In on Te (−), 1.33 eV for interstitial Sb (−), 1.34 eV for In on Sb (−, spin 1/2) and 1.46 eV for Ag on Te (−). Where a defect costs more at a greater charge, by these energies it never takes that charge with the Fermi level in the gap. For interstitial Te (2−), interstitial Sb (3−), a lower form of Ag on Sb (2−), Ag on Sb (4−) and a lower form of In on Te (3−) there is only a rough estimate from PBEsol, by which each would pin the Fermi level later. Sb on Te (−) has 1 Ag at 2.73 Å and 3 In at 2.77 to 2.81 Å, where Te had 1 Ag at 2.81 Å and 3 In at 2.86 to 2.89 Å.", "The Sb vacancy (3+), the Sb vacancy (+), the Sb vacancy (2+), Te on Ag (3+), Te on Ag (2+), Te on In (3+), Te on In (2+), Sb on Ag (4+), Sb on Ag (3+), Sb on In (2+), Sb on In (+), Ag on Te (3+), Ag on Te (2+), Ag on Sb (2+), Ag on Sb (+), In on Te (3+) and In on Te (2+) are left out, since each doesn't hold that charge here, and takes electrons from the valence band or from distant atoms. The Sb vacancy (3−) and the Sb vacancy (2−) are left out, since each doesn't hold that charge here, and gives electrons to the conduction band or to distant atoms. Whether a defect holds a charge was tested only in PBEsol or r²SCAN, so a state that is left out might be held with the Fermi level between r²SCAN's band edge and HSE06's. The n-type limit lies beyond r²SCAN's own band edge, so such a state could pin the Fermi level sooner. A hole or an electron in a wide orbital that is made of a band's own states is taken to move with that band's edge from r²SCAN to HSE06. The formation energies above include that change, which is 0.07 eV for the Te vacancy (+, spin 1/2), 0.17 eV for interstitial Sb (2+, spin 1/2), 0.35 eV for Te on In (+), 0.35 eV for Ag on Te (+), 0.35 eV for In on Te (+), 0.07 eV for In on Ag (+, spin 1/2), 0.07 eV for the Te vacancy (3−, spin 1/2), 0.07 eV for the Ag vacancy (2−, spin 1/2), 0.17 eV for Ag on Te (2−, spin 1/2), 0.13 eV for Ag on Sb (2−), 0.07 eV for Ag on Sb (−, spin 1/2), 0.17 eV for Ag on In (−, spin 1/2), 0.07 eV for In on Te (2−, spin 1/2), 0.13 eV for In on Sb (2−) and 0.07 eV for In on Sb (−, spin 1/2)."]}, "run_times": {"this_property": ["Our DFT code, r²SCAN single point, 2 runs (12 atoms): 17 s (3×3×3 k-mesh) and 32 s (96 k-points) on 4 vCPUs (AMD EPYC).", "Our DFT code, r²SCAN single point with band energies (12 atoms, 72 k-points, bands at 76 k-points): 24 s on 16 vCPUs (AMD EPYC).", "Our DFT code, r²SCAN single point with band energies, 5 runs (12 atoms, 72 k-points): from 34 s (bands at 7 k-points) to 37 s (bands at 10 k-points) on 4 vCPUs (AMD EPYC), summing to 2.9 min.", "Our DFT code, HSE06 single point with band energies, 2 runs (12 atoms, 36 k-points): 3.8 min (bands at 4 k-points) and 5.8 min (bands at 3 k-points) on 16 vCPUs (Intel Xeon).", "Our DFT code, HSE06 single point (12 atoms, 36 k-points): 4.2 min on 16 vCPUs (Intel Xeon).", "Our DFT code, r²SCAN single point with band energies (12 atoms, 60 k-points, bands at 4 k-points): 22 s on 4 vCPUs (Intel Xeon).", "Our DFT code, r²SCAN DFPT permittivity and Born charges with their ground state (12 atoms, 3×3×3 k-mesh): 3.1 min on 16 vCPUs (AMD EPYC).", "Our DFT code, r²SCAN DFPT Γ-point phonons with their ground state (12 atoms, 3×3×3 k-mesh): 54 min on 16 vCPUs (Intel Xeon).", "pydefect, finite-size charge corrections, 144 runs: 1 to 4 s each on 4 vCPUs, summing to 5.9 min.", "Its runs, timed or not, include those on the perfect crystal, and any on an element, but not those behind its hull of competing phases."]}}